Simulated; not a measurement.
{"material": "amorphous Ge₁₀Te₆₃Se₂₇", "family": "selector and phase-change alloys", "design": {"base": "Te", "second": "Ge", "second_percent": 10, "third": "Se", "third_percent": 27, "fourth": null, "fourth_percent": 0}, "nominal_atomic_percent": {"Ge": 10.0, "Se": 27.0, "Te": 63.0}, "method": "One cell of this glass, which learned potentials quenched from the melt and DFT then relaxed. One cell's values scatter about the glass's. The melts were cooled under a load, which was chosen to bring six trial glasses near their measured densities. So fast a quench leaves more disorder than a real glass has, and the composition may really crystallise or unmix. The cells were relaxed in r²SCAN+rVV10 at one k-point, without spin, first by VASP and then more tightly by our DFT code, which moved this cell's atoms by up to 0.22 Å. The density, the neighbours, the spectrum and HSE06's levels are our DFT code's, of the cells as it left them. The moduli, the formation energy and any dielectric constant are VASP's, of the cells as VASP had left them. A cell counts as relaxed if no force is over 0.15 eV/Å. A learned potential proposes how the ions follow a strain or a field, and directions in which it slides are pinned. That can leave one cell's modulus a fifth too high. The moduli are Voigt's averages, an upper bound. Neighbours are counted within 0.4 Å of the sum of their covalent radii but not across four-membered rings, and their means are over the atoms. The mean bond length averages each kind of bond's median. The formation energy is from the elements' crystals and molecules, whose runs had their own cutoff and k-meshes, with no correction. The electrons' responses are plain r²SCAN's. The spectrum is our DFT code's, of independent electrons on a 2×2×2 mesh, with the empty bands raised by HSE06's shift. Tauc's line is fitted where α is 100,000 to 400,000 per cm. The index is at 1550 nm, from that spectrum alone. The index leaves out the defects' absorption, below the Tauc gap or under 0.25 eV in r²SCAN. From that cut up to the foot of the range of Tauc's fit, or to 0.2 eV above the cut if that is higher, ε₂ is capped by a curve of Tauc's form, (1 − cut/E)², which is scaled to meet the spectrum there, so that ε₂ falls to zero with no step. That shape is a choice. The cut, and the share of ε₂ that the cap keeps, are the whole glass's. A nearly gapless cell's index can be a fifth from the others'. In plain r²SCAN this cell's gap is 0.55 eV at Γ, but 0.41 eV on the spectrum's mesh, so a gap at Γ overstates its band gap.", "check_against_measurements": {"summary": "Against measurements on chalcogenide films and glasses, this method's mean error, and its root-mean-square error in a change, were: density 3% low and 4% (32 cases, and 1 with no value); Young's modulus 14% low and 20% (32 cases); index 7% high and 11% (18 cases); dielectric constant κ 4% high and 24% (8 cases, and 2 with no value); Tauc gap 22% low and 29% (27 cases). Over amorphous materials of all sorts, they were 1% high and 2% for 50 bond lengths, and 1% high and 13% for 53 coordination numbers. Between like materials the Tauc gap did no better than predicting no change. There were too few cases to judge dielectric constant κ. No formation energy or thermal conductivity was compared. The check didn't have the cap on the spectrum, or our DFT code's relaxation, spectra and levels, so the errors with those are untested.", "properties": {"density": {"bar": "met", "least_change_taken_as_resolved": "10%"}, "Young's modulus": {"bar": "missed, with an error in a change of 20%, against a bar of 13% and 44% for predicting no change", "least_change_taken_as_resolved": "22%"}, "refractive index": {"bar": "missed, with an error in a change of 11%, against a bar of 3.5% and 22% for predicting no change", "least_change_taken_as_resolved": "13%"}, "mean bond length": {"bar": "missed, with an error in a change of 2.7% among films, against a bar of 2% and 22% for predicting no change", "least_change_taken_as_resolved": "4%"}, "mean coordination number": {"bar": "missed, with an error in a change of 13% (15% among films), against a bar of 10% and 69% for predicting no change", "least_change_taken_as_resolved": "17%"}}, "failed": {"Tauc gap, between like materials": "an error in a change of 29%, against a bar of 9% and 24% for predicting no change"}}, "atoms_in_the_cell": {"Ge": 10, "Se": 27, "Te": 63}, "density_g_per_cm3": 5.337, "youngs_modulus_gpa": null, "mean_coordination": 2.42, "mean_bond_length_angstrom": 2.675, "formation_energy_ev_per_atom": 0.036, "refractive_index": 4.166, "tauc_gap_ev": 0.714, "bulk_modulus_gpa": null, "shear_modulus_gpa": null, "hse06_gap_between_levels_at_gamma_ev": 0.834, "failures": ["It gave no response to a field. As VASP had left it, its ε∞ was very uneven or far too large, as a level in the gap can make it, and is left out."], "structure_from_the_learned_potential": {"cubic_cell_side_angstrom": 15.032, "positions_angstrom": {"Ge": [[9.57, 0.574, 2.626], [3.158, 9.17, 6.41], [7.883, 6.676, 4.48], [0.722, 7.116, 11.7], [5.473, 10.799, 8.599], [4.381, 1.328, 10.047], [0.201, 6.831, 8.098], [1.651, 4.946, 8.9], [8.375, 3.248, 4.842], [6.829, 9.457, 11.478]], "Se": [[0.846, 8.926, 7.046], [2.458, 8.782, 11.764], [4.499, 8.651, 8.274], [10.812, 8.836, 5.398], [3.636, 4.533, 14.465], [7.545, 6.476, 9.301], [3.426, 8.989, 0.308], [7.847, 0.992, 4.283], [13.338, 1.924, 11.491], [14.093, 7.594, 10.06], [6.16, 15.014, 10.918], [3.8, 7.678, 4.655], [6.491, 4.753, 4.927], [8.288, 6.423, 2.099], [8.686, 9.361, 12.892], [2.338, 1.447, 11.284], [7.621, 10.367, 9.451], [13.462, 6.006, 6.75], [11.762, 0.34, 3.484], [4.163, 12.046, 10.153], [3.454, 0.302, 8.079], [10.078, 3.994, 3.393], [9.816, 12.188, 4.629], [0.467, 14.058, 9.482], [6.809, 8.752, 4.932], [1.83, 5.048, 11.273], [0.221, 3.1, 8.503]], "Te": [[14.631, 3.781, 6.041], [9.37, 2.713, 1.146], [9.074, 3.462, 7.331], [13.914, 14.355, 11.771], [2.222, 6.295, 1.135], [3.122, 11.7, 5.618], [11.22, 14.178, 10.06], [14.518, 3.0, 13.461], [13.607, 14.634, 7.442], [3.23, 2.261, 4.427], [5.371, 0.015, 14.182], [0.235, 11.551, 4.931], [4.986, 0.922, 6.138], [5.612, 3.641, 9.794], [6.026, 12.115, 6.464], [6.278, 7.612, 1.024], [14.238, 11.174, 11.927], [5.083, 11.158, 12.416], [13.628, 4.133, 2.902], [8.189, 5.086, 13.34], [1.013, 3.709, 1.586], [14.514, 11.443, 1.166], [9.412, 1.138, 13.426], [5.879, 7.014, 11.17], [0.64, 0.626, 5.739], [9.966, 6.684, 10.161], [8.095, 13.607, 14.15], [8.725, 10.376, 5.996], [3.977, 12.893, 0.582], [6.931, 2.761, 12.42], [1.41, 10.134, 13.684], [5.324, 3.779, 1.14], [7.608, 1.065, 8.957], [13.382, 1.46, 0.543], [7.217, 10.11, 0.15], [8.883, 13.166, 1.817], [10.627, 7.341, 0.195], [12.083, 7.84, 12.923], [11.532, 2.055, 7.464], [9.009, 13.785, 8.308], [3.363, 10.444, 2.419], [14.51, 6.929, 14.015], [9.953, 6.542, 6.103], [4.373, 1.309, 1.969], [11.116, 4.222, 10.485], [13.224, 6.938, 2.626], [10.844, 14.809, 5.958], [0.536, 11.509, 8.935], [11.301, 9.986, 9.744], [0.752, 7.597, 3.391], [12.589, 11.333, 14.159], [5.988, 11.611, 2.529], [12.759, 10.085, 2.955], [11.96, 14.608, 14.246], [1.835, 13.312, 13.716], [2.645, 1.073, 13.832], [10.337, 12.022, 11.54], [3.881, 4.856, 7.628], [10.755, 3.974, 13.272], [12.937, 11.104, 7.93], [2.124, 5.702, 5.264], [0.298, 13.906, 3.561], [10.389, 9.817, 1.505]]}}, "structure_relaxed_by_dft": {"cubic_cell_side_angstrom": 15.023, "positions_angstrom": {"Ge": [[9.532, 0.708, 2.494], [3.053, 9.07, 6.379], [7.997, 6.76, 4.406], [0.703, 7.139, 11.824], [5.503, 10.703, 8.572], [4.366, 1.422, 10.019], [0.148, 6.752, 8.248], [1.575, 4.873, 9.049], [8.418, 3.341, 4.739], [6.894, 9.457, 11.504]], "Se": [[0.788, 8.833, 7.148], [2.397, 8.826, 11.721], [4.521, 8.572, 8.161], [10.902, 8.867, 5.744], [3.934, 4.593, 14.453], [7.503, 6.522, 9.252], [3.465, 9.024, 0.225], [7.719, 1.196, 4.014], [13.28, 1.995, 11.579], [14.019, 7.538, 10.204], [6.084, 0.042, 10.961], [3.678, 7.613, 4.576], [6.566, 4.896, 4.918], [8.065, 6.343, 1.995], [8.732, 9.296, 12.933], [2.246, 1.599, 11.132], [7.657, 10.248, 9.41], [13.428, 5.879, 6.89], [11.599, 0.133, 3.508], [4.199, 11.976, 10.101], [3.543, 0.397, 8.033], [10.237, 4.015, 3.374], [9.603, 12.031, 4.366], [0.46, 14.126, 9.289], [6.882, 8.822, 4.809], [1.83, 5.064, 11.422], [0.22, 2.984, 8.6]], "Te": [[14.659, 3.674, 6.091], [9.63, 2.863, 1.063], [9.057, 3.402, 7.248], [13.772, 14.458, 11.853], [2.337, 6.137, 0.997], [3.012, 11.627, 5.65], [11.14, 14.18, 10.005], [14.495, 2.924, 13.639], [13.851, 14.63, 7.34], [3.427, 2.219, 4.39], [5.164, 0.234, 14.005], [0.181, 11.584, 4.899], [5.223, 1.065, 6.24], [5.622, 3.691, 9.72], [5.998, 12.066, 6.438], [6.033, 7.749, 0.965], [14.158, 11.169, 11.937], [5.246, 11.274, 12.38], [13.845, 3.889, 2.961], [8.346, 5.249, 13.26], [1.181, 3.571, 1.572], [14.245, 10.769, 1.351], [9.555, 1.252, 13.274], [5.929, 7.008, 11.189], [0.916, 0.622, 5.617], [9.97, 6.794, 9.929], [8.11, 13.931, 13.793], [8.566, 10.476, 6.006], [3.951, 12.988, 0.37], [7.177, 2.854, 12.416], [1.431, 10.373, 13.533], [5.504, 3.723, 1.22], [7.552, 0.936, 8.912], [13.459, 1.288, 0.69], [7.214, 10.14, 0.196], [8.851, 13.415, 1.43], [10.304, 7.273, 0.593], [12.162, 8.052, 13.391], [11.426, 1.876, 7.355], [8.864, 13.595, 8.393], [3.361, 10.504, 2.31], [14.653, 7.075, 14.262], [10.052, 6.489, 5.995], [4.405, 1.263, 1.853], [11.159, 4.387, 10.346], [13.107, 6.725, 2.855], [10.605, 14.649, 5.912], [0.497, 11.502, 9.116], [11.319, 10.049, 9.853], [0.695, 7.474, 3.424], [12.44, 10.795, 14.302], [5.933, 11.675, 2.448], [12.477, 9.648, 3.439], [12.142, 14.432, 14.209], [1.859, 13.389, 13.468], [2.508, 1.251, 13.682], [10.311, 12.108, 11.599], [3.787, 4.777, 7.734], [10.997, 4.423, 13.131], [12.932, 11.189, 8.028], [2.04, 5.625, 5.214], [0.324, 13.909, 3.479], [10.082, 9.702, 1.919]]}}, "structure_as_vasp_had_left_it": {"cubic_cell_side_angstrom": 15.019, "positions_angstrom": {"Ge": [[9.506, 0.652, 2.51], [3.022, 9.124, 6.35], [7.994, 6.723, 4.401], [0.706, 7.161, 11.831], [5.454, 10.73, 8.557], [4.39, 1.386, 10.039], [0.164, 6.796, 8.241], [1.605, 4.921, 9.052], [8.405, 3.305, 4.733], [6.801, 9.442, 11.493]], "Se": [[0.749, 8.883, 7.106], [2.407, 8.84, 11.751], [4.474, 8.598, 8.14], [10.914, 8.826, 5.7], [3.912, 4.607, 14.44], [7.478, 6.533, 9.247], [3.436, 9.036, 0.222], [7.711, 1.139, 4.057], [13.354, 2.045, 11.617], [14.032, 7.582, 10.202], [6.118, 14.999, 10.942], [3.656, 7.65, 4.565], [6.551, 4.863, 4.907], [8.071, 6.32, 1.979], [8.66, 9.261, 12.9], [2.285, 1.576, 11.168], [7.594, 10.27, 9.424], [13.427, 5.915, 6.901], [11.606, 0.134, 3.485], [4.122, 11.988, 10.085], [3.535, 0.393, 8.05], [10.179, 3.983, 3.315], [9.644, 12.011, 4.417], [0.47, 14.137, 9.362], [6.888, 8.792, 4.81], [1.862, 5.098, 11.428], [0.208, 3.041, 8.647]], "Te": [[14.678, 3.695, 6.141], [9.513, 2.782, 1.022], [9.058, 3.398, 7.243], [13.767, 14.494, 11.887], [2.331, 6.22, 0.997], [3.022, 11.682, 5.601], [11.169, 14.176, 10.042], [14.593, 2.924, 13.718], [13.896, 14.701, 7.396], [3.458, 2.218, 4.376], [5.236, 0.158, 14.01], [0.185, 11.687, 4.836], [5.226, 1.029, 6.246], [5.683, 3.642, 9.753], [6.015, 12.058, 6.412], [6.056, 7.711, 0.978], [14.141, 11.198, 11.914], [5.171, 11.283, 12.369], [13.904, 3.888, 2.969], [8.268, 5.168, 13.215], [1.238, 3.616, 1.562], [14.235, 10.812, 1.329], [9.527, 1.124, 13.308], [5.86, 6.981, 11.164], [0.992, 0.705, 5.664], [9.931, 6.805, 9.982], [8.151, 13.74, 13.824], [8.579, 10.43, 6.024], [3.979, 12.939, 0.426], [7.076, 2.768, 12.401], [1.401, 10.376, 13.561], [5.465, 3.726, 1.22], [7.571, 0.921, 8.892], [13.332, 1.434, 0.784], [7.213, 10.11, 0.161], [8.823, 13.314, 1.513], [10.326, 7.265, 0.512], [12.148, 8.101, 13.338], [11.447, 1.88, 7.379], [8.916, 13.577, 8.375], [3.368, 10.492, 2.334], [14.62, 7.1, 14.265], [10.07, 6.444, 5.972], [4.426, 1.221, 1.826], [11.153, 4.396, 10.325], [13.113, 6.737, 2.823], [10.631, 14.642, 5.934], [0.515, 11.505, 9.051], [11.286, 10.048, 9.632], [0.711, 7.483, 3.417], [12.429, 10.86, 14.27], [5.973, 11.661, 2.463], [12.464, 9.628, 3.397], [12.13, 14.481, 14.284], [1.875, 13.383, 13.523], [2.605, 1.251, 13.727], [10.343, 12.014, 11.528], [3.792, 4.753, 7.707], [10.906, 4.283, 13.109], [12.957, 11.301, 7.926], [2.066, 5.637, 5.287], [0.333, 14.057, 3.489], [10.071, 9.68, 1.844]]}}, "notes_on_the_results": {"why_null": "Values of youngs_modulus_gpa, bulk_modulus_gpa and shear_modulus_gpa that aren't known to be sound are left out."}, "run_times": ["melt and quench on a learned NEP in LAMMPS, and an anneal on PET-MAD-S 1.6, 6 runs (100 atoms): 1,258 to 1,329 s each on 4 vCPUs (AMD EPYC).", "r²SCAN+rVV10 relaxation in our DFT code, 6 runs (100 atoms): 87 to 472 s each on 8 vCPUs (AMD EPYC, Intel Xeon).", "r²SCAN optical spectrum and HSE06 levels in our DFT code, 6 runs (100 atoms): 131 to 181 s each on 16 vCPUs (AMD EPYC)."]}